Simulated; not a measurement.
{"material": "amorphous SiO₂/largely crystalline HfO₂ with an oxide layer of 50% Mg and 50% V, at 3.6×10¹⁴ cations/cm²", "family": "thinner and thicker dipole layers between amorphous silica and largely crystalline hafnia", "design": {"dopant": "V", "codopant": "Mg", "share": 50, "cations": 4}, "added_cations_1e14_per_cm2": {"Mg": 1.81, "V": 1.81}, "method": "Learned potentials made this structure. NEP89 quenched the two films, and PET-MAD relaxed them, and then, with every mass set to 25 u, melted the middle of the stack at 5000 K, held it at 3200 K for 4.5 ps, cooled it to 1400 K in 9 ps and then to 100 K, and relaxed it. r²SCAN at 500 eV (PAW, Γ point, dipole correction) then relaxed it for up to 12 steps, towards 0.12 eV/Å. Atoms tagged 0 stayed where the potentials put them, and those tagged 2 moved as one body. The undoped stacks' and crystalline oxides' values were calculated beforehand in the DFT code, with the same PAW files. A threshold shift is the vacuum step of a blank, which is the same stack with a layer of HfO₂, less this stack's. The blank's layer has as many cations as this one. What HSE06 adds to the blank is taken from a blank with eight. No cell was tested for whether bonds still join the silica to the hafnia.", "check_against_measurements": "At this dose the method failed its check. With La, Al and Y, mean shifts from the blank were 0.165 V off, where predicting no shift gives 0.166, though the three came out in the measured order. From the stack with no layer, which wasn't the check's zero, they were 0.05 V off. The measured values were interpolated or scaled from other doses, and the other elements and quantities are unchecked at this one. Measured with Mg alone, in other stacks: −0.2 V (Ritzenthaler et al., ICICDT 2015) and −0.5 V (Sato et al., VLSI Symposium 2008), both at unknown doses. No measured shift was compared for V.", "limits": "There is no silicon channel, gate metal or fixed charge, and the layer was put at the interface by hand. The potentials have no explicit long-range electrostatics. PET-MAD's energies favour large dipoles more than r²SCAN's do, so it probably exaggerates differences between layers. The slab's free faces can set its gap. The melt's height is fixed by an assumed volume for each oxide, which the added thickness mostly repeats.", "note": "This is one small glass. Its step scatters from glass to glass by 0.6 to 1.2 V, depending on the layer, so only the mean of many is a prediction. A state's shares are as the DFT code divides it among the atoms, and another division would give other shares.", "zero_of_the_shifts": "The blank only adds HfO₂ to HfO₂, which should shift nothing, yet its vacuum step lies 0.21 ± 0.05 V from that of the stack with no layer, for an unknown cause. So the zero of these shifts is unsure by about that much, and those from the blank were mostly more negative than the measured ones. This layer's mean shift is negative from the blank and positive from the stack with no layer, so the calculation doesn't show which way it moves a threshold.", "threshold_shift_of_all_cells_V": {"mean": -0.188, "standard_error": 0.069, "cells": 125, "mean_from_the_stack_with_no_layer": 0.022}, "r2SCAN": {"vacuum_step_hafnia_less_silica_eV": -0.082, "slab_gap_eV": 2.091, "highest_filled_state_shares": {"O": 0.96, "Si": 0.0, "Hf": 0.04, "Mg": 0.0, "V": 0.0}, "lowest_empty_state_shares": {"O": 0.26, "Si": 0.0, "Hf": 0.05, "Mg": 0.0, "V": 0.69}, "threshold_shift_V": -0.679, "largest_force_left_eV_per_angstrom": 0.094, "dopants": {"Mg": {"effective_coordination_number": 3.23, "oxygen_bond_angstrom": 1.948, "share_of_its_oxygens_on_Si": 0.75, "share_of_its_oxygens_on_Hf": 0.5}, "V": {"effective_coordination_number": 3.81, "oxygen_bond_angstrom": 1.73, "share_of_its_oxygens_on_Si": 0.0, "share_of_its_oxygens_on_Hf": 1.0}}, "Si_O_Si_bridges": 44, "oxygens_on_one_Si": 8, "O_O_bonds": 0}, "structure_from_the_learned_potentials": {"cell_angstrom": [10.5, 10.5, 28.0], "elements": "O Si O O O Si Si Si Si O O Si O O Si O O Si O O O Si O O O O O Si Si Si O O O O O Si O Si O Si O O O Si Si O O O Si Si O O Si O Si O O O O O O Si O O Si O O O O O O Si Hf O O Hf O Hf O Hf O O Hf O Hf O O O O O Hf Hf Hf O O Hf O O O Hf O Hf O Hf O O O O Hf Hf Hf Hf O Hf O O O Hf O O O O O Hf O Hf O O O O Hf O O O O Hf O O O O O Hf O O O Mg V O O Mg O O V O O", "tags": "00010110100001111010110111100011010001011100000110011110100001100101011122221121112222111111222122112222111122111222211221212211111221112122221111111111111", "positions_angstrom": [[9.705, 2.914, 5.375], [5.353, 4.503, 6.786], [2.316, 9.972, 5.9], [6.122, 3.6, 10.68], [0.91, 6.389, 7.716], [7.025, 5.642, 14.103], [6.266, 9.505, 11.012], [0.956, 6.766, 6.116], [2.427, 7.17, 11.571], [6.154, 0.969, 7.981], [7.594, 1.298, 5.813], [10.492, 2.656, 8.525], [0.578, 3.699, 7.43], [6.469, 8.595, 9.683], [4.778, 2.735, 10.963], [1.76, 7.338, 10.108], [1.67, 10.117, 10.582], [9.18, 1.547, 6.152], [5.124, 10.428, 10.411], [6.654, 5.392, 6.406], [1.13, 3.217, 11.794], [5.056, 7.416, 12.71], [1.204, 1.643, 8.903], [0.358, 6.667, 18.083], [6.26, 6.338, 12.863], [4.872, 1.986, 12.403], [9.531, 4.887, 11.717], [7.882, 5.614, 7.412], [3.874, 9.891, 6.436], [2.011, 6.292, 8.901], [8.55, 6.141, 14.348], [6.622, 6.141, 10.179], [5.508, 2.968, 6.269], [1.87, 5.708, 12.087], [10.183, 0.298, 5.802], [0.75, 9.684, 6.365], [4.953, 0.424, 5.734], [7.512, 7.384, 9.614], [9.308, 1.839, 7.75], [2.086, 4.382, 11.15], [9.735, 10.448, 9.839], [3.545, 3.756, 11.345], [0.666, 5.363, 5.293], [6.073, 1.426, 6.416], [3.725, 6.947, 6.599], [9.153, 5.271, 6.567], [5.13, 4.514, 8.407], [1.954, 4.815, 9.594], [9.896, 3.355, 11.604], [10.303, 4.247, 6.108], [4.221, 5.457, 6.141], [9.829, 3.014, 9.984], [0.778, 0.108, 9.322], [10.124, 9.459, 12.213], [6.347, 4.684, 9.516], [3.804, 10.355, 8.0], [9.255, 2.465, 12.831], [2.442, 7.147, 5.663], [4.506, 8.368, 6.361], [0.769, 9.697, 7.998], [0.193, 8.203, 5.899], [9.087, 9.512, 10.976], [7.676, 10.198, 11.384], [7.91, 7.113, 8.062], [4.909, 0.551, 8.95], [4.035, 7.06, 11.482], [7.689, 4.542, 8.633], [4.329, 1.979, 9.598], [3.37, 6.848, 8.195], [5.749, 8.824, 12.36], [8.779, 7.941, 10.507], [1.247, 9.78, 12.156], [0.933, 6.584, 22.268], [0.925, 2.582, 20.7], [0.933, 5.108, 20.884], [4.431, 1.33, 22.281], [8.119, 3.172, 16.532], [4.208, 6.869, 15.874], [2.683, 5.434, 22.7], [1.194, 8.562, 17.956], [7.616, 8.914, 16.595], [9.806, 9.399, 18.406], [6.181, 3.994, 21.174], [6.183, 0.182, 22.707], [0.93, 1.327, 22.28], [7.929, 10.361, 20.886], [5.937, 9.137, 19.043], [6.082, 5.966, 15.412], [0.596, 5.496, 14.56], [0.434, 4.472, 16.786], [4.275, 2.875, 18.168], [6.079, 10.214, 17.426], [7.932, 6.583, 22.271], [4.428, 7.831, 20.693], [0.931, 10.362, 20.879], [5.346, 2.757, 14.379], [2.68, 2.624, 22.655], [7.926, 2.584, 20.695], [2.744, 9.119, 19.09], [6.561, 4.9, 17.167], [6.184, 7.873, 22.648], [7.93, 1.332, 22.279], [4.432, 10.358, 20.892], [2.681, 3.992, 21.179], [4.684, 1.035, 17.899], [10.308, 1.795, 17.917], [1.372, 10.337, 16.811], [9.65, 4.019, 19.117], [6.181, 9.245, 21.176], [9.68, 9.248, 21.165], [1.805, 4.016, 15.271], [9.886, 6.174, 16.161], [7.706, 0.722, 17.992], [4.432, 6.578, 22.276], [2.675, 7.876, 22.646], [9.674, 2.628, 22.657], [7.927, 7.833, 20.686], [8.618, 2.098, 14.788], [3.173, 5.218, 15.862], [9.682, 5.439, 22.698], [4.43, 5.107, 20.885], [6.711, 1.402, 14.78], [9.682, 7.879, 22.636], [0.885, 4.839, 18.641], [4.428, 2.58, 20.695], [2.68, 9.244, 21.171], [2.738, 4.091, 19.017], [5.182, 3.407, 16.392], [9.225, 0.38, 15.677], [4.894, 8.703, 16.738], [4.353, 7.928, 18.602], [9.682, 0.184, 22.696], [6.182, 5.432, 22.699], [5.142, 6.183, 17.843], [2.757, 7.456, 17.224], [8.375, 2.488, 18.434], [2.677, 0.182, 22.699], [6.288, 3.612, 18.788], [7.931, 5.111, 20.883], [0.934, 7.833, 20.682], [6.178, 2.625, 22.65], [9.679, 3.996, 21.18], [2.382, 2.492, 16.951], [3.268, 2.986, 14.259], [8.255, 5.827, 17.163], [2.682, 1.979, 12.729], [9.135, 9.511, 16.769], [10.209, 8.231, 16.125], [4.165, 7.512, 14.028], [10.098, 6.051, 13.031], [0.379, 2.295, 15.241], [1.844, 8.293, 12.537], [0.956, 1.494, 16.723], [1.782, 0.399, 13.096], [6.877, 4.005, 13.981]]}, "structure_after_r2SCAN": {"cell_angstrom": [10.5, 10.5, 28.0], "elements": "O Si O O O Si Si Si Si O O Si O O Si O O Si O O O Si O O O O O Si Si Si O O O O O Si O Si O Si O O O Si Si O O O Si Si O O Si O Si O O O O O O Si O O Si O O O O O O Si Hf O O Hf O Hf O Hf O O Hf O Hf O O O O O Hf Hf Hf O O Hf O O O Hf O Hf O Hf O O O O Hf Hf Hf Hf O Hf O O O Hf O O O O O Hf O Hf O O O O Hf O O O O Hf O O O O O Hf O O O Mg V O O Mg O O V O O", "tags": "00010110100001111010110111100011010001011100000110011110100001100101011122221121112222111111222122112222111122111222211221212211111221112122221111111111111", "positions_angstrom": [[9.705, 2.914, 5.375], [5.353, 4.503, 6.786], [2.316, 9.972, 5.9], [6.116, 3.658, 10.696], [0.91, 6.389, 7.716], [6.928, 5.711, 13.916], [6.322, 9.545, 10.942], [0.956, 6.766, 6.116], [2.452, 7.233, 11.518], [6.154, 0.969, 7.981], [7.594, 1.298, 5.813], [10.492, 2.656, 8.525], [0.578, 3.699, 7.43], [6.57, 8.703, 9.571], [4.824, 2.718, 10.992], [1.668, 7.316, 10.1], [1.676, 10.126, 10.568], [9.18, 1.547, 6.152], [5.083, 10.376, 10.406], [6.654, 5.392, 6.406], [1.09, 3.352, 11.817], [5.049, 7.434, 12.511], [1.204, 1.643, 8.903], [0.464, 6.942, 17.818], [6.039, 6.159, 12.64], [4.921, 2.008, 12.442], [9.645, 5.116, 11.488], [7.882, 5.614, 7.412], [3.874, 9.891, 6.436], [2.011, 6.292, 8.901], [8.397, 6.353, 14.065], [6.6, 6.202, 10.121], [5.508, 2.968, 6.269], [2.147, 5.728, 12.09], [10.183, 0.298, 5.802], [0.75, 9.684, 6.365], [4.953, 0.424, 5.734], [7.529, 7.426, 9.597], [9.308, 1.839, 7.75], [2.133, 4.414, 11.141], [9.742, 10.458, 9.811], [3.511, 3.638, 11.312], [0.666, 5.363, 5.293], [6.073, 1.426, 6.416], [3.725, 6.947, 6.599], [9.153, 5.271, 6.567], [5.13, 4.514, 8.407], [1.993, 4.818, 9.582], [9.894, 3.557, 11.521], [10.303, 4.247, 6.108], [4.221, 5.457, 6.141], [9.836, 3.068, 9.948], [0.786, 0.11, 9.314], [10.12, 9.499, 12.206], [6.342, 4.713, 9.512], [3.804, 10.355, 8.0], [9.135, 2.747, 12.708], [2.442, 7.147, 5.663], [4.506, 8.368, 6.361], [0.769, 9.697, 7.998], [0.193, 8.203, 5.899], [9.085, 9.571, 10.972], [7.69, 10.316, 11.316], [7.91, 7.113, 8.062], [4.909, 0.551, 8.95], [4.04, 7.299, 11.235], [7.689, 4.542, 8.633], [4.397, 1.977, 9.608], [3.37, 6.848, 8.195], [5.984, 8.72, 12.262], [8.758, 7.966, 10.579], [1.253, 9.817, 12.146], [0.987, 7.124, 21.911], [0.979, 3.122, 20.343], [0.987, 5.647, 20.527], [4.485, 1.87, 21.924], [8.095, 3.595, 16.341], [4.144, 7.194, 15.688], [2.736, 5.973, 22.344], [1.165, 8.895, 17.849], [7.685, 9.238, 16.424], [9.826, 9.785, 18.354], [6.234, 4.533, 20.817], [6.237, 0.722, 22.35], [0.983, 1.867, 21.923], [7.983, 10.9, 20.529], [5.965, 9.746, 18.647], [6.012, 6.176, 15.185], [0.491, 6.002, 14.236], [0.326, 4.854, 16.408], [4.328, 3.258, 18.031], [6.115, 10.722, 16.851], [7.985, 7.123, 21.914], [4.482, 8.371, 20.336], [0.985, 10.902, 20.522], [5.249, 2.939, 14.45], [2.734, 3.164, 22.298], [7.98, 3.123, 20.338], [2.79, 9.654, 18.759], [6.565, 5.397, 17.018], [6.237, 8.413, 22.291], [7.984, 1.872, 21.922], [4.486, 10.898, 20.535], [2.735, 4.531, 20.822], [4.696, 1.463, 17.491], [10.26, 2.155, 17.711], [1.312, 10.747, 16.64], [9.643, 4.425, 18.768], [6.235, 9.785, 20.819], [9.734, 9.788, 20.808], [1.666, 4.46, 14.906], [9.885, 6.634, 15.93], [7.809, 1.058, 17.644], [4.486, 7.118, 21.919], [2.729, 8.416, 22.289], [9.727, 3.167, 22.3], [7.981, 8.373, 20.329], [8.594, 2.469, 14.695], [2.997, 5.599, 15.66], [9.736, 5.978, 22.341], [4.484, 5.647, 20.528], [6.509, 1.531, 15.044], [9.735, 8.418, 22.279], [0.932, 5.068, 18.249], [4.482, 3.119, 20.338], [2.734, 9.784, 20.814], [2.826, 4.545, 18.701], [5.145, 3.891, 16.262], [9.212, 0.716, 15.446], [4.961, 9.134, 16.311], [4.428, 8.549, 18.262], [9.736, 0.723, 22.339], [6.235, 5.972, 22.342], [5.146, 6.696, 17.59], [2.769, 7.961, 16.95], [8.364, 2.854, 18.222], [2.73, 0.721, 22.342], [6.306, 4.039, 18.569], [7.984, 5.65, 20.526], [0.987, 8.372, 20.325], [6.232, 3.164, 22.293], [9.733, 4.535, 20.823], [2.241, 2.915, 16.766], [3.212, 3.229, 14.168], [8.249, 6.322, 16.908], [2.696, 2.05, 12.737], [9.116, 9.969, 16.696], [10.233, 8.674, 16.06], [4.122, 7.644, 13.778], [9.847, 6.457, 12.748], [0.255, 2.699, 14.98], [1.813, 8.319, 12.49], [0.892, 1.87, 16.494], [1.784, 0.459, 13.06], [6.874, 4.053, 13.925]]}, "run_times": ["melt and quench of 2 cells with the learned potential PET-MAD, 64 runs (155 atoms): 1,816 to 5,618 s each on 4 vCPUs (AMD EPYC, Intel Xeon).", "r²SCAN relaxation, 128 runs (155 atoms): 90 to 798 s each on 16 vCPUs (AMD EPYC, Intel Xeon).", "HSE06 single point, 4 runs (155 atoms): 434 to 780 s each on 16 vCPUs (AMD EPYC)."]}